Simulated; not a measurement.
{"fragment": "I", "formula": "I", "covered_by": "Cl*, 14 in the cell, or 8.9 a nm²", "face": "IrSi(011)", "about": "Part of a network of reactions for the thermal atomic layer deposition of IrSi on itself. The slab was cut from the crystal at rev-vdW-DF2's lattice (a = 5.556, b = 3.295, c = 6.265 Å), and is 7.4 Å thick, with its lowest 50% of atoms held and Si outermost. In rev-vdW-DF2 it had the lowest surface energy, by only 1 to 3%, of 38 endings of 9 low-index faces that aren't polar, each in its smallest cell, at chemical potentials midway between those of the film's equilibria with its two neighbouring solids. In rev-vdW-DF2's tests of this slab with Cl, CO and an adatom, a finer k-mesh than the energies' moved an energy of adsorption by up to 0.03 eV (1.6%), and more held layers by 0.07 eV (4.1%), where the percentages are of those energies' mean size.", "method": "Plane-wave PAW DFT in our DFT code. rev-vdW-DF2 made the structures and vibrations, from starts that learned potentials proposed, and r²SCAN+rVV10, optB88-vdW and RPBE are single points on those structures. optB88-vdW is close kin to rev-vdW-DF2, so their agreement shows little. RPBE has no dispersion, so it binds large fragments too weakly, to the slab and to each other. A star marks what is adsorbed. Energies are electronic, with no zero-point energy unless they say so. PET-MAD ran with D3 dispersion. The slab is Ir48Si48, with its lowest 48 atoms held, in a cell of 1.57 nm² by 22.5 Å, with a dipole correction. Its k-mesh is 2×2 shifted for structures and 2×2 shifted for energies, which are extrapolated from a Gaussian smearing of 0.2 eV. Each energy had a search for lower electronic states. rev-vdW-DF2's also tested for a magnet, and the other methods have spin only where it found one. In a bond or a structure the slab's atoms are marked (s) and the layer's (l), and z is from the slab's highest atom under the layer alone. Atoms count as bonded within 1.22 times the sum of their covalent radii plus 0.1 Å, and hollows of different stacking aren't told apart. Wavenumbers are with the slab held still, so by the reduced mass the stretch of a bond to one of its atoms is too low, by up to about half where that atom is much the lighter. The layer is held still too, so the stretch of a heavy atom's bond to one of its light atoms can be several times too low. The layer's copies are spectators, and whatever the equation names is added to them. Every structure has that same count, which stay whole on the slab but are arranged anew, and its energy is taken against the layer alone, as its own search arranged it, which needn't be the lowest way. What is added can squeeze the spectators into the rest of a small cell, which can cost more than on a wide face at this coverage. Only a metal atom that is added, bare or in a complex, may bond to spectators, and not if one of its ligands is their like. Any other bond to one counts as another species, and so as another step. Whether such a layer would form, or last at a process's temperature, isn't tested here.", "the_layer_alone_in_rev-vdW-DF2": {"copies_by_their_bonds": {"Cl to 1 Si": 8, "Cl to 2 Ir": 6}}, "known_errors": ["Against 9 binding energies of H, O and small molecules on Ru, Rh and Ir, derived from measurements, the mean absolute error was 0.33 eV (29% of the mean size) in rev-vdW-DF2, 0.49 (43%) in r²SCAN+rVV10, 0.33 (29%) in optB88-vdW and 0.29 (25%) in RPBE. In rev-vdW-DF2, all of them were too strong. RPBE's error is mostly that of NH₃ and two alkanes, which it binds too weakly or not at all. In rev-vdW-DF2, 7 differences between them of over 0.2 eV (0.61 on average) were 25% off, and 100% had the right sign. So rev-vdW-DF2 missed our pass mark (0.2 eV and 25%, with differences under 50% off and 85% right in sign). Trends between faces are barely tested. No measured case had a halogen, a precursor or a large ligand, or was on Mo or a compound.", "That check is of clean faces. Among spectators only two values were checked, water's binding among O on Ru and CO's barrier to burning among O on Rh (with 0.44 of a layer, against the measured 0.5), and the mean absolute error was 0.18 eV (20% of the mean size) in rev-vdW-DF2, 0.33 (37%) in r²SCAN+rVV10, 0.18 (21%) in optB88-vdW and 0.27 (30%) in RPBE. These are too few for a pass.", "A lower arrangement may exist. A fragment that is no step's reactant has seldom had such a start.", "Of 161 random states and tops on covered faces, a search twice as long from another seed found one lower by over 0.1 eV for 29 (18%), by 1.12 eV at most, and only a higher one for 25. It found one for 1 of the 2 that had none.", "In 14 random cases with no spin in the narrower cells, VASP's r²SCAN+rVV10 gave the saddles' heights over their two ends within 0.008 eV of this program's on average (1.0% of their mean size), and 0.04 eV at worst."], "search": "The learned potential PET-MAD relaxed 64 starts, and then 32 changes to the lowest. Some were set aside, as it bonded to a spectator (5 starts). Another learned potential relaxed the lowest again. DFT relaxed 2 of the proposed structures.", "reaction": "I(g) → I*", "its_energy_eV": {"covered": {"rev-vdW-DF2": -2.07, "r²SCAN+rVV10": -2.14, "optB88-vdW": -1.96, "RPBE": -0.94, "range": "1.20 eV, 68% of their mean size (0.18 eV without RPBE)", "signs": "agree"}, "clean": {"rev-vdW-DF2": -2.56, "r²SCAN+rVV10": -2.67, "optB88-vdW": -2.56, "RPBE": -2.14}}, "rise_from_the_clean_face_eV": {"rev-vdW-DF2": 0.49, "r²SCAN+rVV10": 0.53, "optB88-vdW": 0.6, "RPBE": 1.2, "range": "0.71 eV, 101% of their mean size (0.11 eV without RPBE)", "signs": "agree"}, "in_rev-vdW-DF2": {"bonded": "I to 2 Ir", "bonded_on_the_clean_face": "I to 1 Si", "bonds_to_the_slab_Å": {"I1–Ir(s)": [2.7, 2.71]}, "bader_charge_e": 0.1, "work_function_eV": {"the_layer_alone": 5.97, "with_it": 5.84}, "wavenumbers_cm-1": "75 115 141", "to_the_nearest_spectators_Å": ["I1–Cl(l) 3.31", "I1–Cl(l) 3.45", "I1–Cl(l) 3.59"], "structure_Å": "I1 0.00 0.00 1.31; Ir(s) 1.29 -0.38 -1.05; Ir(s) -1.39 0.65 -0.91; Cl(l) 1.34 -2.94 2.06; Cl(l) -1.40 3.07 2.01; Cl(l) 1.69 3.15 0.98"}, "run_times": ["a search for a fragment's layers with the learned potential PET-MAD (120 atoms): 4,595 s on 16 vCPUs (AMD EPYC).", "anneals by molecular dynamics, and relaxations with a learned potential, and not DFT (110 atoms): 106 s on one shared H100.", "relaxations with a learned potential, and not DFT, 2 runs (110 to 111 atoms): 1 to 2 s each on one shared H100.", "rev-vdW-DF2 relaxation of a slab in our DFT code, 7 runs (110 to 111 atoms): 126 to 308 s each on 16 vCPUs (AMD EPYC, Intel Xeon).", "rev-vdW-DF2 single point on a slab in our DFT code, with a search for lower electronic states, 4 runs (110 to 111 atoms): 52 to 333 s each on 16 vCPUs (AMD EPYC).", "a search for a fragment's poses with the learned potential PET-MAD (97 atoms): 47 s on 16 vCPUs (AMD EPYC).", "a search for a fragment's poses among spectators with the learned potential PET-MAD (111 atoms): 277 s on 16 vCPUs (Intel Xeon).", "r²SCAN+rVV10 single point on a slab in our DFT code, with a search for lower electronic states, 2 runs (110 to 111 atoms): 140 to 192 s each on 16 vCPUs (AMD EPYC).", "optB88-vdW single point on a slab in our DFT code, with a search for lower electronic states, 2 runs (110 to 111 atoms): 52 to 72 s each on 16 vCPUs (AMD EPYC).", "RPBE single point on a slab in our DFT code, with a search for lower electronic states, 2 runs (110 to 111 atoms): 27 to 33 s each on 16 vCPUs (AMD EPYC).", "rev-vdW-DF2 force constants of an adsorbate by finite differences in our DFT code (111 atoms): 198 s on 16 vCPUs (Intel Xeon)."]}